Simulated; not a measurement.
{"material": "amorphous SiO₂/largely crystalline HfO₂ with an oxide layer of 50% La and 50% Nb, at 10.9×10¹⁴ cations/cm²", "family": "thinner and thicker dipole layers between amorphous silica and largely crystalline hafnia", "design": {"dopant": "La", "codopant": "Nb", "share": 50, "cations": 12}, "added_cations_1e14_per_cm2": {"La": 5.44, "Nb": 5.44}, "method": "Learned potentials made this structure. NEP89 quenched the two films, and PET-MAD relaxed them, and then, with every mass set to 25 u, melted the middle of the stack at 5000 K, held it at 3200 K for 4.5 ps, cooled it to 1400 K in 9 ps and then to 100 K, and relaxed it. r²SCAN at 500 eV (PAW, Γ point, dipole correction) then relaxed it for up to 12 steps, towards 0.12 eV/Å. Atoms tagged 0 stayed where the potentials put them, and those tagged 2 moved as one body. The undoped stacks' and crystalline oxides' values were calculated beforehand in the DFT code, with the same PAW files. A threshold shift is the vacuum step of a blank, which is the same stack with a layer of HfO₂, less this stack's. The blank's layer has as many cations as this one. What HSE06 adds to the blank is taken from a blank with eight. No cell was tested for whether bonds still join the silica to the hafnia.", "check_against_measurements": "At this dose the method failed its check. With La, Al and Y, mean shifts from the blank were 0.37 V off, where predicting no shift gives 0.29, though the three came out in the measured order. From the stack with no layer, which wasn't the check's zero, they were 0.20 V off. The measured values were interpolated or scaled from other doses, and the other elements and quantities are unchecked at this one. Measured with La alone, in other stacks: −55 mV for each 10¹⁴/cm² (Suarez-Segovia et al., IEEE Electron Device Letters), and −0.35 V from a cap of unknown dose (Sato et al., VLSI Symposium 2008). No measured shift was compared for Nb.", "limits": "There is no silicon channel, gate metal or fixed charge, and the layer was put at the interface by hand. The potentials have no explicit long-range electrostatics. PET-MAD's energies favour large dipoles more than r²SCAN's do, so it probably exaggerates differences between layers. The slab's free faces can set its gap. The melt's height is fixed by an assumed volume for each oxide, which the added thickness mostly repeats.", "note": "This is one small glass. Its step scatters from glass to glass by 0.6 to 1.2 V, depending on the layer, so only the mean of many is a prediction. A state's shares are as the DFT code divides it among the atoms, and another division would give other shares.", "zero_of_the_shifts": "The blank only adds HfO₂ to HfO₂, which should shift nothing, yet its vacuum step lies 0.41 ± 0.05 V from that of the stack with no layer, for an unknown cause. So the zero of these shifts is unsure by about that much, and those from the blank were mostly more negative than the measured ones.", "threshold_shift_of_all_cells_V": {"mean": -0.447, "standard_error": 0.075, "cells": 128, "mean_from_the_stack_with_no_layer": -0.037}, "r2SCAN": {"vacuum_step_hafnia_less_silica_eV": -1.765, "slab_gap_eV": 3.152, "highest_filled_state_shares": {"Si": 0.02, "O": 0.96, "Hf": 0.0, "La": 0.02, "Nb": 0.0}, "lowest_empty_state_shares": {"Si": 0.0, "O": 0.31, "Hf": 0.08, "La": 0.0, "Nb": 0.61}, "threshold_shift_V": -0.35, "largest_force_left_eV_per_angstrom": 0.034, "dopants": {"La": {"effective_coordination_number": 6.04, "oxygen_bond_angstrom": 2.425, "share_of_its_oxygens_on_Si": 0.46, "share_of_its_oxygens_on_Hf": 0.32}, "Nb": {"effective_coordination_number": 4.62, "oxygen_bond_angstrom": 1.912, "share_of_its_oxygens_on_Si": 0.14, "share_of_its_oxygens_on_Hf": 0.59}}, "Si_O_Si_bridges": 41, "oxygens_on_one_Si": 14, "O_O_bonds": 0}, "structure_from_the_learned_potentials": {"cell_angstrom": [10.5, 10.5, 31.0], "elements": "Si O Si O Si O Si Si O O O Si O Si O O O Si O O O O Si O Si O O O O Si O O O O O O Si Si Si Si Si O O O O O Si O O O O O O O O O Si O O O Si Si O O O Si O Si O O Si Si O O Hf Hf O O Hf O Hf O O O O Hf Hf O Hf O Hf O O Hf O O O O O Hf O Hf O O O O Hf O O O O Hf O O Hf O O Hf Hf O O Hf O Hf Hf O Hf O O O Hf O O O Hf O O O O O O Hf Hf O La Nb O La La O O O O O O Nb O O O O La O O Nb Nb O O O O O O La Nb O O O O O La Nb", "tags": "010100001111110111111101100110010010111010000111100000100001010011010010121221122121122112221112211121211111221211112211122212121221221222121222111111111111111111111111111111111111", "positions_angstrom": [[3.743, 9.258, 7.155], [5.388, 3.536, 10.833], [0.996, 9.025, 6.314], [9.181, 9.898, 11.973], [5.669, 6.847, 7.321], [3.729, 0.395, 7.369], [1.188, 6.043, 5.994], [9.689, 3.949, 5.763], [7.632, 1.222, 13.034], [5.486, 8.148, 13.403], [2.666, 0.734, 16.763], [8.702, 0.874, 9.134], [1.328, 8.3, 10.458], [1.36, 3.756, 10.717], [6.398, 7.084, 8.746], [6.636, 9.779, 11.243], [9.923, 8.163, 19.006], [7.083, 4.135, 14.591], [0.291, 4.458, 9.729], [8.678, 9.791, 9.442], [5.054, 5.827, 12.132], [6.66, 10.269, 15.424], [3.985, 4.706, 6.116], [10.135, 1.717, 13.022], [2.28, 0.93, 10.812], [5.349, 4.508, 5.19], [6.988, 3.467, 7.024], [8.867, 1.631, 10.576], [1.219, 2.129, 10.876], [10.188, 5.199, 8.429], [9.614, 4.097, 7.39], [2.344, 2.438, 13.767], [8.946, 6.193, 8.713], [3.477, 3.138, 6.354], [10.466, 6.921, 15.626], [4.702, 2.614, 8.436], [3.402, 9.835, 16.33], [8.083, 9.246, 10.871], [4.202, 2.931, 9.966], [4.295, 1.884, 7.051], [6.128, 4.703, 11.682], [2.595, 9.152, 6.006], [4.532, 5.652, 7.366], [8.241, 4.316, 5.058], [0.747, 9.041, 7.924], [2.874, 3.898, 10.072], [1.95, 8.612, 11.918], [8.172, 7.643, 10.746], [6.33, 5.442, 15.04], [8.18, 1.117, 6.019], [0.695, 7.567, 5.647], [9.844, 1.242, 8.029], [0.072, 10.287, 5.826], [0.232, 5.026, 5.177], [1.902, 0.145, 9.485], [2.716, 5.594, 5.591], [6.854, 4.629, 5.872], [5.634, 1.477, 6.239], [7.288, 1.22, 8.43], [3.792, 1.521, 10.743], [9.772, 1.103, 6.377], [8.951, 1.053, 12.111], [5.046, 8.304, 6.819], [3.22, 8.6, 8.548], [7.204, 5.3, 10.613], [7.658, 6.544, 9.675], [6.85, 6.189, 6.382], [1.782, 9.086, 9.123], [0.929, 5.877, 7.605], [10.278, 2.436, 5.579], [4.389, 7.021, 13.02], [7.044, 1.832, 6.934], [0.295, 2.171, 15.43], [3.067, 3.091, 23.93], [9.716, 5.029, 16.365], [1.818, 6.583, 25.516], [5.921, 4.838, 25.94], [7.03, 8.207, 21.881], [2.884, 10.115, 21.829], [0.672, 4.834, 25.942], [1.819, 3.085, 25.516], [4.248, 1.313, 22.268], [8.316, 3.085, 23.93], [9.666, 3.043, 20.428], [4.097, 2.799, 20.174], [9.73, 8.333, 24.412], [7.068, 3.086, 25.517], [0.983, 6.726, 20.489], [3.072, 3.164, 21.835], [0.674, 8.334, 25.936], [4.481, 8.337, 24.412], [5.595, 10.087, 24.126], [9.435, 4.853, 22.307], [5.499, 1.292, 20.493], [3.926, 6.871, 20.201], [0.673, 1.336, 25.939], [8.315, 6.588, 23.93], [9.484, 1.353, 22.303], [1.292, 2.291, 19.369], [5.438, 8.405, 20.635], [3.114, 4.839, 25.888], [8.226, 7.207, 18.567], [0.344, 6.582, 24.126], [5.404, 1.464, 18.3], [4.021, 4.897, 22.315], [4.282, 8.388, 22.29], [8.069, 10.123, 21.767], [9.559, 8.43, 22.11], [0.346, 3.086, 24.126], [3.065, 10.085, 23.928], [9.498, 10.377, 20.327], [9.731, 4.834, 24.413], [0.326, 5.142, 18.057], [6.939, 1.335, 21.996], [7.914, 6.251, 21.881], [1.788, 8.375, 22.033], [8.365, 1.339, 25.888], [1.817, 10.084, 25.513], [0.114, 4.869, 20.001], [1.686, 1.473, 21.939], [3.81, 10.156, 14.765], [9.731, 1.336, 24.412], [5.923, 1.336, 25.942], [7.067, 6.586, 25.515], [8.117, 3.094, 21.812], [3.115, 8.336, 25.887], [2.699, 6.476, 21.77], [3.115, 1.337, 25.881], [6.69, 10.042, 20.138], [8.362, 4.837, 25.885], [4.481, 4.837, 24.413], [6.851, 4.668, 21.892], [8.366, 8.336, 25.888], [8.315, 10.087, 23.931], [6.381, 10.346, 17.362], [5.594, 3.086, 24.128], [3.066, 6.586, 23.93], [5.924, 8.338, 25.939], [4.208, 10.094, 20.312], [0.342, 10.085, 24.126], [8.605, 3.762, 17.573], [4.483, 1.336, 24.41], [7.069, 10.086, 25.517], [5.594, 6.588, 24.125], [2.399, 6.478, 16.208], [0.807, 3.326, 13.918], [7.269, 8.656, 17.676], [3.171, 2.559, 18.002], [8.569, 1.42, 15.22], [6.795, 3.969, 12.97], [4.685, 6.806, 17.235], [1.726, 4.56, 21.278], [8.859, 5.931, 20.096], [9.862, 9.802, 15.128], [6.411, 6.85, 19.6], [0.279, 8.564, 20.627], [5.675, 4.249, 18.085], [8.254, 7.665, 13.961], [3.671, 6.52, 14.368], [1.418, 10.106, 20.282], [1.51, 0.32, 14.535], [0.932, 8.362, 13.14], [3.297, 7.79, 12.059], [4.708, 5.764, 18.675], [9.905, 8.143, 14.355], [8.767, 4.127, 14.734], [7.895, 1.206, 17.535], [2.255, 10.28, 12.018], [3.079, 4.989, 18.253], [7.083, 2.71, 19.905], [6.693, 2.896, 15.616], [6.352, 7.554, 15.513], [0.278, 1.372, 20.634], [8.249, 6.302, 16.875], [1.029, 4.309, 12.203], [2.208, 8.742, 16.202], [1.02, 4.683, 15.21], [4.615, 9.394, 17.266], [5.585, 10.482, 13.111], [7.082, 2.883, 18.016]]}, "structure_after_r2SCAN": {"cell_angstrom": [10.5, 10.5, 31.0], "elements": "Si O Si O Si O Si Si O O O Si O Si O O O Si O O O O Si O Si O O O O Si O O O O O O Si Si Si Si Si O O O O O Si O O O O O O O O O Si O O O Si Si O O O Si O Si O O Si Si O O Hf Hf O O Hf O Hf O O O O Hf Hf O Hf O Hf O O Hf O O O O O Hf O Hf O O O O Hf O O O O Hf O O Hf O O Hf Hf O O Hf O Hf Hf O Hf O O O Hf O O O Hf O O O O O O Hf Hf O La Nb O La La O O O O O O Nb O O O O La O O Nb Nb O O O O O O La Nb O O O O O La Nb", "tags": "010100001111110111111101100110010010111010000111100000100001010011010010121221122121122112221112211121211111221211112211122212121221221222121222111111111111111111111111111111111111", "positions_angstrom": [[3.743, 9.258, 7.155], [5.408, 3.588, 10.835], [0.996, 9.025, 6.314], [9.22, 9.93, 11.954], [5.669, 6.847, 7.321], [3.729, 0.395, 7.369], [1.188, 6.043, 5.994], [9.689, 3.949, 5.763], [7.706, 1.333, 12.963], [5.603, 8.314, 13.237], [2.827, 0.981, 16.604], [8.709, 0.878, 9.12], [1.322, 8.366, 10.459], [1.405, 3.809, 10.68], [6.398, 7.084, 8.746], [6.694, 9.914, 11.149], [10.047, 8.46, 18.837], [7.152, 4.348, 14.556], [0.301, 4.47, 9.718], [8.734, 9.795, 9.414], [5.121, 5.94, 12.044], [6.684, 10.534, 15.328], [3.985, 4.706, 6.116], [10.225, 1.769, 12.97], [2.319, 0.988, 10.762], [5.349, 4.508, 5.19], [6.988, 3.467, 7.024], [8.929, 1.655, 10.537], [1.266, 2.186, 10.835], [10.188, 5.199, 8.429], [9.614, 4.097, 7.39], [2.466, 2.536, 13.709], [8.946, 6.193, 8.713], [3.477, 3.138, 6.354], [10.564, 7.106, 15.497], [4.702, 2.614, 8.436], [3.518, 10.031, 16.282], [8.116, 9.285, 10.839], [4.232, 2.984, 9.953], [4.295, 1.884, 7.051], [6.162, 4.767, 11.658], [2.595, 9.152, 6.006], [4.532, 5.652, 7.366], [8.241, 4.316, 5.058], [0.747, 9.041, 7.924], [2.912, 3.955, 10.034], [2.035, 8.7, 11.87], [8.152, 7.682, 10.734], [6.4, 5.666, 14.952], [8.18, 1.117, 6.019], [0.695, 7.567, 5.647], [9.844, 1.242, 8.029], [0.072, 10.287, 5.826], [0.232, 5.026, 5.177], [1.938, 0.183, 9.449], [2.716, 5.594, 5.591], [6.854, 4.629, 5.872], [5.634, 1.477, 6.239], [7.288, 1.22, 8.43], [3.833, 1.573, 10.735], [9.772, 1.103, 6.377], [9.034, 1.101, 12.07], [5.046, 8.304, 6.819], [3.22, 8.6, 8.548], [7.266, 5.304, 10.598], [7.67, 6.566, 9.667], [6.85, 6.189, 6.382], [1.789, 9.117, 9.11], [0.929, 5.877, 7.605], [10.278, 2.436, 5.579], [4.501, 7.181, 12.895], [7.044, 1.832, 6.934], [0.384, 2.29, 15.352], [3.152, 3.413, 23.755], [9.829, 5.245, 16.252], [1.903, 6.905, 25.342], [6.006, 5.16, 25.765], [7.106, 8.533, 21.7], [2.972, 10.437, 21.652], [0.756, 5.156, 25.768], [1.903, 3.407, 25.342], [4.337, 1.64, 22.107], [8.401, 3.407, 23.756], [9.797, 3.371, 20.291], [4.164, 3.097, 20.001], [9.815, 8.655, 24.237], [7.153, 3.408, 25.342], [1.092, 7.041, 20.351], [3.17, 3.489, 21.667], [0.758, 8.656, 25.762], [4.565, 8.659, 24.237], [5.68, 10.409, 23.952], [9.53, 5.186, 22.134], [5.595, 1.622, 20.329], [4.012, 7.196, 20.018], [0.758, 1.658, 25.764], [8.4, 6.91, 23.755], [9.563, 1.657, 22.129], [1.323, 2.482, 19.074], [5.527, 8.729, 20.445], [3.199, 5.161, 25.714], [8.348, 7.5, 18.384], [0.429, 6.904, 23.952], [5.501, 1.785, 18.149], [4.119, 5.219, 22.145], [4.372, 8.695, 22.111], [8.157, 10.447, 21.586], [9.641, 8.75, 21.939], [0.431, 3.408, 23.951], [3.149, 10.407, 23.754], [9.585, 10.69, 20.144], [9.816, 5.156, 24.238], [0.435, 5.451, 17.938], [7.018, 1.64, 21.852], [7.989, 6.575, 21.719], [1.88, 8.695, 21.883], [8.45, 1.661, 25.713], [1.902, 10.406, 25.339], [0.192, 5.215, 19.875], [1.777, 1.809, 21.722], [3.923, 10.22, 14.697], [9.816, 1.658, 24.238], [6.007, 1.658, 25.767], [7.151, 6.908, 25.34], [8.205, 3.398, 21.627], [3.2, 8.658, 25.712], [2.806, 6.807, 21.593], [3.2, 1.659, 25.707], [6.787, 10.368, 19.941], [8.447, 5.159, 25.71], [4.565, 5.159, 24.238], [6.946, 4.984, 21.74], [8.451, 8.658, 25.714], [8.4, 10.409, 23.756], [6.471, 10.618, 17.268], [5.679, 3.408, 23.953], [3.15, 6.908, 23.755], [6.008, 8.66, 25.764], [4.299, 10.422, 20.154], [0.427, 10.407, 23.952], [8.772, 3.972, 17.484], [4.568, 1.658, 24.236], [7.154, 10.408, 25.343], [5.679, 6.91, 23.95], [2.476, 6.7, 16.079], [0.935, 3.431, 13.87], [7.418, 8.935, 17.475], [3.268, 2.835, 17.81], [8.649, 1.592, 15.126], [6.794, 4.052, 12.974], [4.778, 7.09, 17.057], [1.831, 4.862, 21.091], [8.942, 6.27, 19.95], [9.878, 9.933, 14.992], [6.499, 7.19, 19.404], [0.374, 8.873, 20.461], [5.876, 4.606, 18.0], [8.326, 7.713, 13.812], [3.776, 6.737, 14.256], [1.516, 10.395, 20.122], [1.585, 0.407, 14.488], [1.082, 8.445, 13.134], [3.416, 7.926, 11.906], [4.828, 6.076, 18.512], [9.945, 8.28, 14.206], [8.828, 4.314, 14.665], [8.004, 1.443, 17.437], [2.301, 10.365, 11.98], [3.212, 5.258, 18.081], [7.188, 2.993, 19.765], [6.782, 3.158, 15.659], [6.441, 7.803, 15.375], [0.364, 1.677, 20.42], [8.357, 6.519, 16.746], [1.101, 4.395, 12.154], [2.283, 8.979, 16.22], [1.137, 4.815, 15.143], [4.708, 9.656, 17.277], [5.621, 10.668, 12.982], [7.193, 3.158, 17.835]]}, "run_times": ["melt and quench of 2 cells with the learned potential PET-MAD, 64 runs (180 atoms): 2,250 to 5,180 s each on 4 vCPUs (AMD EPYC, Intel Xeon).", "r²SCAN relaxation, 128 runs (180 atoms): 137 to 967 s each on 16 vCPUs (AMD EPYC, Intel Xeon).", "HSE06 single point, 4 runs (180 atoms): 591 to 1,078 s each on 16 vCPUs (AMD EPYC, Intel Xeon)."]}